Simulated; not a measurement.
{"formula": "Zr", "space_group": "P6_3/mmc", "property": "the elastic constants, and the bulk, shear and Young's moduli", "method": {"name": "small strains, starting from the crystal as relaxed in r²SCAN", "program": "VASP 6.6.1", "run_in": "r²SCAN", "as_run": ["VASP strained the relaxed crystal, in r²SCAN."], "in_general": "The cell is strained slightly along each independent direction, its atoms are relaxed, and the elastic constants are read from the stresses, in the ground state's own method and magnetic order. The moduli are Hill's means for a dense polycrystal at 0 K. They say how a perfect crystal gives at first, and nothing of when it yields or breaks. Our DFT code, VASP or ABINIT gives the forces and stresses, and our own scripts fit the constants to them. Outside our DFT code they also relax the atoms, and they correct VASP's stress for its cutoff."}, "notes": ["VASP strained the relaxed crystal, in r²SCAN."], "values": {"bulk_modulus_in_GPa": 95, "shear_modulus_in_GPa": 40, "Young's_modulus_in_GPa": 106}, "structure": {"cell": {"a": 3.247, "c": 5.151}, "sites": [["Zr", "2c", "1/3", "2/3", 0.25]], "relaxed_in": "r²SCAN", "starting_structure": "a measured one from the Crystallography Open Database"}, "notes_on_the_results": {"notes": ["Elastic constants in GPa (atoms relaxed under strains of about 2%, x along a and y in the plane of a and b): C₁₁ = 152, C₁₂ = 64.1, C₁₃ = 63.5, C₃₃ = 168, C₄₄ = 33.5.", "A polycrystal, by Hill's mean: bulk modulus 95.0 GPa, shear modulus 40.5 GPa, Young's modulus 106 GPa, Poisson's ratio 0.31."]}, "run_times": {"this_calculation": ["The learned potential PET-OMat, finite-difference Hessian to precondition DFT's relaxation, 4 runs (2 atoms): 1 to 12 s each on 4 vCPUs (AMD EPYC), summing to 26 s.", "VASP, r²SCAN relaxation in a fixed cell for the elastic constants, 2 runs (2 atoms, 10,000 k-points, 1 step): 84 s to 2.7 min each on 16 vCPUs.", "VASP, r²SCAN relaxation in a fixed cell for the elastic constants, 2 runs (2 atoms, 10,000 k-points): 13 min (3 steps) and 21 min (4 steps) on 32 vCPUs (AMD EPYC).", "Together these used 19 vCPU-hours."]}}